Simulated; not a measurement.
{"formula": "ZrMnP", "space_group": "P2_1/m", "property": "Bader charges", "method": {"name": "r²SCAN, with Bader's analysis of the density", "program": "our DFT code", "known_error": "In our tests on over 100 crystals, our DFT code's and VASP's mean charges of an element differed by 0.01 e in the median, and by about 0.3 e at most, in perchlorates, where our DFT code's match a calculation with all the electrons."}, "notes": ["Sites are numbered by element in the order of the structure's list, and are given only where an element's atoms differ by 0.05 e or more.", "A Bader charge is not an oxidation state: in a salt it's usually smaller, and in an alloy it also counts how the atoms share the space.", "Our own script averages the atoms' charges, and gives any maximum of the density on a bond between two like atoms of a non-metal or metalloid to those atoms.", "Electrons between the atoms, as in an electride, count as an atom's unless the density has a maximum there.", "The remaining notes are on the crystal's structure and ground state.", "r²SCAN can give a metal moments that are too large, or that the real one lacks, and can choose the wrong order."], "caution": "The crystal's structure or ground state is in some doubt; see the notes after the results.", "structure": {"cell": {"a": 6.545, "b": 3.637, "c": 11.346, "beta": 89.88}, "sites": [["Zr", "2e", 0.033, 0.25, 0.2842], ["Zr", "2e", 0.5326, 0.25, 0.3816], ["Zr", "2e", 0.6497, 0.25, 0.0842], ["Mn", "2e", 0.0043, 0.25, 0.9152], ["Mn", "2e", 0.1367, 0.25, 0.5403], ["Mn", "2e", 0.6411, 0.25, 0.7988], ["P", "2e", 0.2355, 0.25, 0.0791], ["P", "2e", 0.263, 0.25, 0.7491], ["P", "2e", 0.7653, 0.25, 0.585]], "relaxed_in": "r²SCAN", "starting_structure": "a calculated one from the Alexandria database"}, "values": {"mean_charges_e": {"Zr": 1.47, "Mn": 0.24, "P": -1.71}, "charges_of_unlike_sites_e": {"Zr1": 1.51, "Zr2": 1.44, "Zr3": 1.46, "P1": -1.64, "P2": -1.78, "P3": -1.71}, "mean_basin_volumes_Å3": {"Zr": 13.7, "Mn": 12.4, "P": 18.9}}, "ground_state": {"method": "r²SCAN", "program": "our DFT code", "energy_above_hull_meV_per_atom": 13, "magnetic_order": "ferrimagnetic"}, "notes_on_the_results": {"notes": ["The remaining notes are on the crystal's structure and ground state.", "The crystal lies 13 meV per atom above another structure of this formula, one from the Materials Project in space group Pnma."]}, "run_times": {"this_property": ["Our DFT code, r²SCAN single point with Bader charges (18 atoms, 336 k-points, spin-polarised): 74 s on 16 vCPUs (AMD EPYC)."]}}